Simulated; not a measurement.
{"formula": "PtGeSe", "space_group": "Pca2_1", "property": "refractive index and optical absorption", "method": {"name": "r²SCAN by independent particles, moved to HSE06's gap, without excitons, local fields, phonons or spin–orbit coupling", "program": "dft", "known_error": "In our tests on 54 crystals with direct gaps over 1.2 eV, it missed the refractive index measured below the gap by 3% on average, while Abbe numbers were about a quarter too high, and absorption near the edge was often only half the measured."}, "notes": ["The onsets share the error of HSE06's gap. In our tests on nine compounds of Pd, Pt or Ir without moments, none an oxide, fluoride or chloride, HSE06 missed the measured gap by 0.3 eV on average, either way.", "Coordinates of k are in the reciprocal axes of the conventional cell."], "caution": "Some of these results are doubtful; see the notes after them.", "structure": {"cell": {"a": 6.054, "b": 6.111, "c": 6.025}, "sites": [["Pt", "4a", -0.0095, 0.2605, 0], ["Ge", "4a", 0.1177, 0.6253, 0.1212], ["Se", "4a", 0.1166, 0.1368, 0.3886]], "relaxed_in": "r²SCAN", "starting_structure": "a measured one from the Crystallography Open Database"}, "values": {"refractive_index_at_long_wavelengths": 4.21, "electronic_permittivity": 17.7, "refractive_index_at_589_nm": 5.26, "refractive_index_at_589_nm_by_polarisation": {"along a": 5.13, "along b": 5.41, "along c": 5.24}, "birefringence_at_long_wavelengths": 0.021, "birefringence_at_589_nm": 0.28, "abbe_number": null, "onset_of_direct_absorption_at_1_per_μm_eV": 1.49, "onset_above_band_gap_eV": 0.63, "onset_of_direct_absorption_at_10_per_μm_eV": 1.7, "direct_absorption_at_589_nm_per_μm": 31, "efficiency_of_an_ideal_solar_cell_0.5_μm_thick_by_direct_absorption_percent": 15.1}, "ground_state": {"method": "r²SCAN", "program": "dft", "energy_above_hull_meV_per_atom": 0, "magnetic_order": "none"}, "notes_on_the_results": {"notes": ["Every transition is moved up by 0.30 eV, which makes the least direct gap 1.48 eV, as in HSE06. The band gap in HSE06 is 0.86 eV, and without phonons nothing is absorbed between the two.", "The transition across r²SCAN's least direct gap, at a point near k = (0.38, 0.5, 0.4), is allowed: its Kane energy 2|p|²/m is 1.75 eV, as a mean over polarisations (0.31 along a, 0.00 along b and 4.9 along c). Another strong transition lies only 0.09 eV higher, and isn't counted.", "The polarisations' onsets lie close together: their spread, from where one reaches 1 per μm to where all do, is 0.06 eV.", "Up to 8 eV, the mean ε₂, smoothed, has a peak of 26 at 2.9 eV.", "Light of 589 nm lies above the direct gap, so the index there is the real part of a complex one, which we haven't tested and which can change fast with the wavelength. The mean index doesn't rise from 656 nm to 486, where it is 5.36 and 5.13, so it has no Abbe number.", "Sunlight (AM1.5G) offers 52.2 mA/cm² above the band gap of 0.86 eV, of which a film 500 nm thick on a mirror, with no reflection at its front, absorbs 29.3 by direct transitions. With only the radiative loss of a perfect absorber with that gap, a film's efficiency would be 15.1%. With so indirect a gap a real film also absorbs with a phonon's help, as silicon does, and could be far more efficient.", "Spin–orbit coupling, which is left out, narrows the least direct gap by 0.07 eV, and may move the onsets by as much.", "The remaining notes are on the crystal's structure and ground state.", "At its size, the gap in r²SCAN is typically 20 to 40% too narrow, by our tests, and can be under half the real one."]}, "run_times": {"this_property": ["HSE06 single point with band energies (12 atoms, 5×5×5 k-mesh, bands at 6 k-points): 1.9 min on 16 vCPUs (AMD EPYC).", "HSE06 single point (12 atoms, 5×5×5 k-mesh): 2.1 min on 16 vCPUs (AMD EPYC).", "r²SCAN single point with independent-particle optics, 2 runs (12 atoms, 128 k-points): 29 s (1 k-point for the optics, 37 empty bands) and 9.6 min (65 empty bands) on 4 vCPUs (AMD EPYC).", "Together these used 1.7 vCPU-hours."]}}